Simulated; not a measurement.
{"formula": "AgAuTe4", "space_group": "P2/c", "property": "the optical frequencies, with the atoms that move in each", "method": {"name": "lattice dynamics at Γ, starting from the crystal as relaxed in OFR2", "program": "VASP 6.6.1", "run_in": "OFR2", "as_run": ["VASP calculated the vibrations at Γ from displacements in OFR2, for the relaxed crystal."], "in_general": "The harmonic frequencies at the zone centre of the primitive cell are calculated in the ground state's own method and magnetic order, for a metal or an insulator. They leave out the longitudinal shift, anharmonicity and the rest of the zone, so they can't show that a crystal is stable. Against 15 or more crystals' measurements, r²SCAN's and HSE06's highest frequency was typically 2 or 3% off, more if soft. Our DFT code gives the force constants, or VASP the forces on displaced atoms, from which our own scripts take them. The scripts impose the crystal's symmetry and the acoustic sum rule, and find the modes."}, "notes": ["VASP calculated the vibrations at Γ from displacements in OFR2, for the relaxed crystal."], "structure": {"cell": {"a": 8.89, "b": 4.461, "c": 10.159, "beta": 124.16}, "sites": [["Ag", "2e", 0, 0.0165, 0.25], ["Au", "2b", 0.5, 0.5, 0], ["Te", "4g", 0.2013, 0.4707, 0.204], ["Te", "4g", 0.3076, 0.0935, 0.046]], "relaxed_in": "OFR2", "starting_structure": "a measured one from the Crystallography Open Database"}, "values": {"lowest_optical_vibration_at_Γ_in_cm⁻¹": 46, "highest_vibration_at_Γ_without_the_longitudinal_shift_in_cm⁻¹": 171}, "notes_on_the_results": {"notes": ["Optical vibrations at Γ in cm⁻¹, each with the element that has the largest share of its kinetic energy: 46 (92% Te), 47 (74% Ag), 48 (47% Te), 51 (51% Te), 53 (72% Ag), 55 (47% Te), 55 (46% Ag), 59 (98% Te), 59 (70% Te), 62 (38% Te), 64 (59% Au), 71 (68% Te), 72 (49% Te), 89 (75% Te), 91 (84% Te), 96 (63% Te), 99 (96% Te), 100 (76% Te), 110 (96% Te), 116 (96% Te), 122 (99% Te), 126 (100% Te), 130 (98% Te), 140 (98% Te), 141 (81% Te), 146 (98% Te), 153 (48% Te), 153 (100% Te), 157 (57% Ag), 158 (54% Te), 164 (55% Te), 171 (53% Au), 171 (53% Au).", "Each element's frequency in cm⁻¹, if one of its atoms moved in every primitive cell, all in step, with the other atoms held, as a root mean square over sites and directions: Ag 91, Au 107 and Te 109. The root mean square of all the frequencies at Γ, with the three acoustic ones as zero, is 106 cm⁻¹."]}, "run_times": {"this_calculation": ["VASP, OFR2 forces in one displaced cell for Γ phonons, 22 runs (12 atoms, 270 k-points): 12 to 30 min each on 16 vCPUs, summing to 7.2 h."]}}